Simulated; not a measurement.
{"formula": "Hf3Ni4Bi2Sb2", "space_group": "I-42m", "property": "effective masses", "method": {"name": "r²SCAN without spin–orbit coupling or phonons, as the bare bands' conductivity masses, averaged over each edge's carriers at 300 K", "program": "The DFT code and BoltzTraP2 26.3.1", "known_error": "We have no test on the edges of a gap that may lie between d levels, whose masses depend strongly on the functional."}, "notes": ["A carrier's mass is the harmonic mean over directions.", "The distance to the next band is the least at one k-point, among the states within 0.1 eV of the edge.", "Spin–orbit coupling on its heavy atoms can change the masses markedly.", "Coordinates of k are in the reciprocal axes of the conventional cell.", "The remaining notes are on the crystal's structure and ground state.", "Without spin–orbit coupling, the gap in r²SCAN of a compound of Pb, Bi or Po can be far wider than the real one, as it is in PbTe and Bi₂Te₃."], "values": {"electron_mass_mₑ": 0.45, "electron_masses_by_direction_mₑ": {"in the ab plane": 0.35, "along c": 0.93}, "electron_density_of_states_mass_mₑ": 0.46, "effective_density_of_conduction_states_at_300_K_per_cm3": 8e+18, "conduction_bottom_at": "zone-boundary point k = (0, 0, 1)", "distance_to_the_next_conduction_band_eV": 0.09, "hole_mass_mₑ": 0.57, "hole_masses_by_direction_mₑ": {"in the ab plane": 0.38, "along c": 46}, "hole_density_of_states_mass_mₑ": 1.7, "effective_density_of_valence_states_at_300_K_per_cm3": 5.4e+19, "valence_top_at": "zone-boundary point k = (0.5, 0.5, 0)", "distance_to_the_next_valence_band_eV": 0.32}, "structure": {"cell": {"a": 6.09, "c": 12.142}, "sites": [["Hf", "2a", 0, 0, 0], ["Hf", "4d", 0, 0.5, 0.25], ["Ni", "8i", 0.2375, 0.2375, 0.1335], ["Bi", "4c", 0, 0.5, 0], ["Sb", "4e", 0, 0, 0.2618]], "relaxed_in": "r²SCAN", "starting_structure": "a calculated one from the Open Quantum Materials Database"}, "ground_state": {"method": "r²SCAN", "program": "dft", "energy_above_hull_meV_per_atom": 0, "magnetic_order": "none"}, "run_times": {"this_property": ["r²SCAN single point with band energies (11 atoms, 5×5×5 k-mesh, bands at 30 k-points): 35 s on 4 vCPUs (AMD EPYC).", "r²SCAN single point with band energies, 5 runs (11 atoms, 5×5×5 k-mesh): from 18 s (bands at 222 k-points) to 40 s (bands at 320 k-points) on 16 vCPUs (AMD EPYC), summing to 2.4 min.", "BoltzTraP2, band interpolation and Boltzmann transport (11 atoms, 7 bands, 649 irreducible k-points): 15 s on 4 vCPUs (Intel Xeon).", "Together these used 41 vCPU-minutes."]}}